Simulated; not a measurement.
{"formula": "MnSc2S4", "space_group": "Fd-3m", "property": "magnetocrystalline anisotropy and orbital moments", "method": {"name": "r²SCAN with spin–orbit coupling, in the projected form, by second variation", "program": "dft", "known_error": "On insulators with first-row d³ or high-spin d⁵ ions in our tests, it missed the measured anisotropy by up to 0.35 meV per magnetic atom. On eight of those in the DFT code, second variation missed by up to 0.13 meV, which was half of that crystal's measured value, and gave the wrong sign for one with a tiny anisotropy. r²SCAN has no unique form for spins that can tilt. On 60 random magnets with small cells, in the DFT code but with older PAW data and coarser k-meshes, the spin–orbit part in its multicollinear form, which we trust less, differed from the projected form's by a median of 21%, and had the other sign for 6. In the projected form, second variation came within 10% of self-consistent runs for 56 of the 58 of those that had both."}, "notes": ["These values belong to the calculated collinear order, which may well not be the real one, and another order would have others.", "In the calculated order, spins are opposed in half of the Mn–Mn pairs at 4.59 Å. The real crystal's pattern can be another.", "The anisotropy is for 0 K, and includes the dipolar energy. We haven't tested the orbital moments against measurements.", "The remaining notes are on the crystal's structure and ground state.", "r²SCAN can choose the wrong magnetic order, or give one to a crystal that really has none."], "caution": "The crystal's structure or ground state is in some doubt; see the notes after the results.", "structure": {"origin_choice": 2, "cell": {"a": 10.605}, "sites": [["Mn", "8a", 0.125, 0.125, 0.125], ["Sc", "16d", 0.5, 0.5, 0.5], ["S", "32e", 0.2566, 0.2566, 0.2566]], "relaxed_in": "r²SCAN", "starting_structure": "a measured one from the Crystallography Open Database"}, "values": {"anisotropy_constant_MJ_per_m3": 0.037, "anisotropy_energy_meV_per_magnetic_atom": 0.035, "easy_axis": "[011]", "hard_axis": "[0 1 −1]", "direction_is_clear_of_the_known_error": false, "orbital_moments_μB": {"spins along [011]": {"Mn": 0.004}, "spins along a": {"Mn": 0.004}}}, "ground_state": {"method": "r²SCAN", "program": "dft", "energy_above_hull_meV_per_atom": 0, "magnetic_order": "antiferromagnetic"}, "notes_on_the_results": {"notes": ["Spin–orbit coupling is added to the collinear state by second variation. In r²SCAN the spin moments within atomic spheres are Mn ±4.22 μB. Without spin–orbit coupling, and on a rough k-mesh, the gap is about 1.6 eV.", "The easiest direction comes out as [011]. Spins along a cost 0.0346 meV per magnetic atom more, and along [0 1 −1], the hardest, 0.0419. The barrier between the first two is K = 0.0372 MJ/m³, to within about 0.0003 from the k-points and their smearing. K is less than semilocal functionals usually miss by in an insulator, so which direction is easier isn't settled. The order has less symmetry than the crystal, and this is for the domain whose spins are reversed by the shortest step along [101] and kept by that along [011].", "In meV per magnetic atom, the energy along a less that along [011] is made of −0.0004 from spin–orbit coupling in second variation and +0.0349 from the dipolar fields between the atoms (without a sample's shape). Half the change in each element's spin–orbit energy is Mn −0.0010, Sc +0.0003, S +0.0003. That splits what two elements cause together equally between them, and would add up to the first part if second order were exact.", "Orbital moments are means over a site's atoms, projected on orthogonalised (Löwdin) atomic orbitals, in second variation, and positive where parallel to the atom's spin.", "The dipolar part is summed over the spin density of the run without spin–orbit coupling. It leaves out each atom's field on itself, taking an atom to be all the points that lie nearest to it. With touching spheres as the atoms, it would be +0.0348 meV per magnetic atom, in place of +0.0349.", "In its projected form, r²SCAN sees the spin density only along the direction that is being tested, so a tilt of the spins away from that direction has no exchange field.", "The finest k-mesh has 216 points, with a smearing of 0.05 eV. The directions are compared by their free energies at that smearing. The PAW data and the cutoff, of 528 eV, are the defaults of the DFT code.", "The remaining notes are on the crystal's structure and ground state.", "Without a U, the gap in r²SCAN of a compound with moments on an open d shell can be several times too narrow."]}, "run_times": {"this_property": ["r²SCAN single point (28 atoms, 3×3×3 k-mesh, spin-polarised): 10 s on 8 vCPUs (Intel Xeon).", "NumPy and SciPy, dipolar sum over the spin density: 15 s on 8 vCPUs (Intel Xeon).", "r²SCAN single point with force-theorem magnetic anisotropy, continued from the converged state (28 atoms, 3×3×3 k-mesh, 6×6×6 k-mesh for the non-self-consistent bands, spin-polarised): 1.8 min on 8 vCPUs (Intel Xeon).", "Together these used 18 vCPU-minutes."]}}